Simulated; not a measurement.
{"series": "Loss of Cl from MoClₙF₅₋ₙ as a radical, in the gas", "what_changes": "the number of Cl ligands, n", "about": "These values are gathered from the members' own records, and the series may have further members that aren't given here. A pair of members is compared in the methods that have both. The methods disagree on it if two put it in opposite orders, each by more than any stated margin, and it's otherwise too close to tell if one is within that margin. Signs are counted likewise. A percentage is null where the mean size is within the margin. Agreement between methods doesn't show that they're right.", "quantities": [{"quantity": "the reaction's enthalpy at 298 K, in kJ/mol", "methods_and_checks": ["Single points, in Gaussian bases, on PBE0-D3(BJ) structures, with shared vibrational and spin–orbit terms. CCSD(T) is in a triple-zeta basis, with MP2's correction to quadruple zeta. A member may never have been made. The check that follows covers only the members that are marked as within it. On 30 measured transition metals' bond enthalpies (nearly all to F, Cl or methyl, and none of them to Zr or Hf), ωB97M-V is off by a mean of 18 kJ/mol (4.8%), and passes the marks that were set beforehand."], "members": [{"member": "MoF4Cl", "note": "It's within the check.", "ωB97M-V": 254.3, "PBE0-D3(BJ)": 262.3, "r²SCAN-D4": 296.5, "ωB97M(2)": 265.6, "CCSD(T)": 253.4}, {"member": "MoF3Cl2", "note": "It's within the check.", "ωB97M-V": 230.0, "PBE0-D3(BJ)": 241.1, "r²SCAN-D4": 273.3, "ωB97M(2)": 244.9, "CCSD(T)": 231.7}, {"member": "MoF2Cl3", "note": "It's within the check.", "ωB97M-V": 212.6, "PBE0-D3(BJ)": 225.7, "r²SCAN-D4": 255.8, "ωB97M(2)": 228.9, "CCSD(T)": 216.0}, {"member": "MoFCl4", "note": "It's within the check.", "ωB97M-V": 190.1, "PBE0-D3(BJ)": 205.6, "r²SCAN-D4": 232.5, "ωB97M(2)": 208.5, "CCSD(T)": 196.2}, {"member": "MoCl5", "note": "It's within the check.", "ωB97M-V": 165.0, "PBE0-D3(BJ)": 181.7, "r²SCAN-D4": 204.3, "ωB97M(2)": 185.4, "CCSD(T)": 174.6}], "agreement": {"margin": 4.0, "all methods": {"on_each_member's_sign": {"agree": 5, "disagree": 0}, "on_each_pair's_order": {"agree": 10, "disagree": 0}}, "PBE0-D3(BJ) against ωB97M-V": {"on_each_member's_sign": {"agree": 5, "disagree": 0}, "on_each_pair's_order": {"agree": 10, "disagree": 0}, "mean_difference": 12.9, "mean_absolute_difference_as_percent_of_the_mean_size": 6.1, "mean_absolute_difference_in_changes_between_members_as_percent_of_their_mean_size": 10.0}, "r²SCAN-D4 against ωB97M-V": {"on_each_member's_sign": {"agree": 5, "disagree": 0}, "on_each_pair's_order": {"agree": 10, "disagree": 0}, "mean_difference": 42.1, "mean_absolute_difference_as_percent_of_the_mean_size": 20.0, "mean_absolute_difference_in_changes_between_members_as_percent_of_their_mean_size": 4.1}, "ωB97M(2) against ωB97M-V": {"on_each_member's_sign": {"agree": 5, "disagree": 0}, "on_each_pair's_order": {"agree": 10, "disagree": 0}, "mean_difference": 16.3, "mean_absolute_difference_as_percent_of_the_mean_size": 7.7, "mean_absolute_difference_in_changes_between_members_as_percent_of_their_mean_size": 9.9}, "CCSD(T) against ωB97M-V": {"on_each_member's_sign": {"agree": 5, "disagree": 0}, "on_each_pair's_order": {"agree": 10, "disagree": 0}, "mean_difference": 3.98, "mean_absolute_difference_as_percent_of_the_mean_size": 2.1, "mean_absolute_difference_in_changes_between_members_as_percent_of_their_mean_size": 11.6}}}, {"quantity": "the length of the bond that breaks, in Å", "methods_and_checks": ["Relaxed in PBE0-D3(BJ), in the DFT code. On 33 measured gas-phase bond lengths, PBE0-D3(BJ) is off by a mean of 0.009 Å (0.5%), and passes the marks that were set beforehand."], "members": [{"member": "MoF4Cl", "PBE0-D3(BJ)": 2.213}, {"member": "MoF3Cl2", "PBE0-D3(BJ)": 2.281}, {"member": "MoF2Cl3", "PBE0-D3(BJ)": 2.288}, {"member": "MoFCl4", "PBE0-D3(BJ)": 2.291}, {"member": "MoCl5", "PBE0-D3(BJ)": 2.291}]}]}